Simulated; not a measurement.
{"formula": "Mg2PtAg", "space_group": "Pmmm", "property": "relaxed structure and formation energy", "method": {"name": "r²SCAN", "program": "our DFT code", "known_error": "On alloys and other crystals with few anions or none in our tests, it missed measured formation enthalpies by 0.05 eV per atom and volumes by 1.5% on average. Its competing phases and elements may have used any of our builds. Put on one zero, their energies agreed within 0.13 meV per atom in nine of ten, but about one magnetic run in fifty ended in another state."}, "notes": ["The values with spin–orbit coupling rest on a further run, with no atom moved. All the others leave it out. In our tests on six compounds, our DFT code and VASP differed by 0.01 eV per atom on average in the coupling's effect on the formation energy.", "The hull is built from a list of measured and predicted phases of these elements, in the same method. Most of those were relaxed by a learned potential and then loosely by DFT, which in a few left the potential's cell as it was.", "In our tests the cohesive energies of 22 transition metals missed by 0.4 eV per atom on average, and a compound carries its elements' errors in proportion.", "The states at the Fermi level are averaged over about 0.1 eV.", "The formation energy is relative to hcp Mg, fcc Pt and fcc Ag."], "values": {"formation_energy_eV_per_atom": -0.558, "energy_above_hull_meV_per_atom": 25, "cohesive_energy_eV_per_atom": 3.55, "band_gap_eV": 0.0, "states_at_fermi_level_per_eV_per_atom": 0.3, "unenhanced_sommerfeld_coefficient_mJ_per_K2_per_mol_of_atoms": 0.71, "density_g_per_cm3": 8.7, "volume_Å3_per_atom": 16.77, "magnetic_order": "none", "formation_energy_with_spin_orbit_eV_per_atom": -0.537, "band_gap_with_spin_orbit_eV": 0.0, "states_at_fermi_level_with_spin_orbit_per_eV_per_atom": 0.3, "dimensions_of_bonding": 3, "is_polar": false, "nearest_neighbours_Å": {"Mg–Pt": 2.72, "Mg–Ag": 2.88}, "neighbours": {"Mg": "4 Pt at 2.72 Å, 4 Ag at 2.88 Å and 5 Mg (2 at 3.07, 1 at 3.12 and 2 at 3.23 Å)", "Pt": "8 Mg at 2.72 Å and 2 Pt at 3.07 Å", "Ag": "8 Mg at 2.88 Å and 4 Ag (2 at 3.07 and 2 at 3.23 Å)"}, "shortest_distances_of_other_pairs_Å": {"Pt–Ag": 3.38}, "lowest_mixture_of_other_formulas": [{"formula": "Mg3Pt2", "space_group": "C2/c", "share_of_atoms": 0.5, "formation_energy_eV_per_atom": -0.82, "structure_is_from": "our own calculations"}, {"formula": "Mg3PtAg2", "space_group": "P-3m1", "share_of_atoms": 0.3, "formation_energy_eV_per_atom": -0.454, "structure_is_from": "Alexandria"}, {"formula": "MgAg3", "space_group": "Cmcm", "share_of_atoms": 0.2, "formation_energy_eV_per_atom": -0.13, "structure_is_by_analogy": true}], "energy_above_that_mixture_meV_per_atom": 14}, "structure": {"cell": {"a": 3.069, "b": 3.229, "c": 6.769}, "sites": [["Mg", "2q", 0, 0, 0.2302], ["Pt", "1f", 0.5, 0.5, 0], ["Ag", "1h", 0.5, 0.5, 0.5]], "relaxed_in": "r²SCAN", "before_relaxation": {"source": "a calculated one from the Alexandria database", "space_group": "Pmmm", "cell": {"a": 3.089, "b": 3.367, "c": 6.62}, "sites": [["Mg", "2q", 0, 0, 0.2306], ["Pt", "1f", 0.5, 0.5, 0], ["Ag", "1h", 0.5, 0.5, 0.5]]}}, "notes_on_the_results": {"notes": ["DFT reaches this structure both by itself and after a learned potential has taken the relaxation's first steps. No distortion of lower symmetry was looked for, except any that an order of spins or orbitals brings, so the crystal may be unstable against one.", "The crystal lies 25 meV per atom above another structure of this formula, one from the Materials Project in space group Fm-3m. That structure has a formation energy of −0.583 eV per atom and 16.6 Å³ per atom, and is listed with 4 atoms in its primitive cell. On its own mesh of k-points, that structure's gap is zero in r²SCAN.", "No lower state came from starting with parallel spins."]}, "run_times": {"relaxation_and_ground_state": ["The learned potential PET-MAD, first guess at the structure, which DFT may not use (4 atoms): 12 s on 4 vCPUs (Intel Xeon).", "Our DFT code, r²SCAN single point, 5 runs (4 atoms): from 7 s (144 k-points, spin-polarised) to 10 s (486 k-points, spin-polarised, light settings) on 4 vCPUs (AMD EPYC), summing to 40 s.", "Our DFT code, r²SCAN relaxation, 2 runs (4 atoms): 10 s (210 k-points, 6 steps) and 18 s (576 k-points, 7 steps) on 4 vCPUs (AMD EPYC).", "Our DFT code, r²SCAN relaxation (4 atoms, 3,136 k-points, 9 steps): 16 s on 16 vCPUs (Intel Xeon).", "Our DFT code, r²SCAN single point with band energies (4 atoms, 648 k-points, bands at 510 k-points): 14 s on 4 vCPUs (AMD EPYC).", "Our DFT code, r²SCAN single point with density of states (4 atoms, 2,250 k-points): 23 s on 4 vCPUs (AMD EPYC).", "Our DFT code, r²SCAN+SOC single point with density of states (4 atoms, 2,250 k-points): 22 s on 16 vCPUs (AMD EPYC).", "Together these used 18 vCPU-minutes."]}}